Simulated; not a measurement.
{"formula": "NiRhAu2", "space_group": "P4mm", "property": "electric field gradients and quadrupole couplings", "method": {"name": "r²SCAN", "program": "our DFT code", "known_error": "These runs use our DFT code's usual PAW data, as the ground state did."}, "notes": ["The gradients are for atoms at rest. Vzz is the tensor's principal value of largest size. A coupling is the size of eQVzz/h, for the isotope's tabulated quadrupole moment Q (Stone, IAEA, INDC(NDS)-0833, 2021). A site's number counts its element's sites in the structure's order.", "Spin–orbit coupling is left out, which can move the gradients at and beside Au. In our tests it moved some heavy elements' by next to nothing, and Bi's in Bi₂Se₃ by over half.", "The gradients are those of the magnetic state, whose order, uneven filling of the orbitals or slight distortion can give a site a gradient or an asymmetry that the structure's symmetry forbids. Where it makes a site's atoms differ, the largest is given. An NQR line leaves out the hyperfine field of that order, which would split it.", "The remaining notes are on the crystal's structure and ground state.", "The magnetic orders were compared without spin–orbit coupling, which is strong on Rh, and can change which is lowest.", "r²SCAN can give a metal moments that are too large, or that the real one lacks, and can choose the wrong order."], "caution": "Some of these results are doubtful; see the notes after them.", "structure": {"cell": {"a": 2.798, "c": 7.651}, "sites": [["Ni", "1a", 0, 0, 0], ["Rh", "1b", 0.5, 0.5, 0.2016], ["Au", "1a", 0, 0, 0.4711], ["Au", "1b", 0.5, 0.5, 0.7616]], "relaxed_in": "r²SCAN", "starting_structure": "a calculated one from the Alexandria database"}, "values": {"sites": {"Ni": {"Vzz_1e21_V_per_m2": -1.22, "asymmetry": 0.0, "isotope": "61Ni", "quadrupole_coupling_size_MHz": 4.79, "highest_NQR_line_MHz": 2.39}, "Rh": {"Vzz_1e21_V_per_m2": -1.2, "asymmetry": 0.0}, "Au1": {"Vzz_1e21_V_per_m2": 3.48, "asymmetry": 0.0, "Vzz_axis": "along c", "isotope": "197Au", "quadrupole_coupling_size_MHz": 46.0, "highest_NQR_line_MHz": 23.0}, "Au2": {"Vzz_1e21_V_per_m2": 3.99, "asymmetry": 0.0, "Vzz_axis": "along c", "isotope": "197Au", "quadrupole_coupling_size_MHz": 52.8, "highest_NQR_line_MHz": 26.4}}}, "ground_state": {"method": "r²SCAN", "program": "our DFT code", "energy_above_hull_meV_per_atom": 66, "magnetic_order": "ferromagnetic", "kind_of_order_is_decided_in_this_method": false}, "notes_on_the_results": {"notes": ["By Löwdin's projections in our DFT code, Au1's d orbitals hold 9.72 electrons, and dxy + dx²−y² − (dxz + dyz)/2 − dz² is 0.00, with z along the axis of Vzz; Au2's d orbitals hold 9.74 electrons, and dxy + dx²−y² − (dxz + dyz)/2 − dz² is 0.00, with z along the axis of Vzz. These counts move charge from anions to cations, so they compare only between sites with like neighbours, and to about 0.03 electron. A positive imbalance makes Vzz more positive, but uneven p orbitals, which aren't counted, often outweigh it.", "The gradient at Au1 and Au2 is less sure than the known error says. Those of linear gold(I) were 11 to 38% too small, and those of square-planar gold(III) up to 1.9 mm/s off, most of all where the measured one is near zero.", "The gradient at Ni is less sure than the known error says. In our repeats of gradients over 0.3 × 10²¹ V/m² that passed our other checks, our DFT code's and VASP's sizes differed by over a quarter at 17 of 48 sites of Ni, against 4% of the sites of most other elements.", "At Ni and Rh, a coarser mesh of k-points may change the gradient by up to a quarter, or by 0.04 × 10²¹ V/m² where it is small.", "The remaining notes are on the crystal's structure and ground state.", "The magnetic order is undecided, since the lowest states are too close to rank with confidence."]}, "run_times": {"this_property": ["Our DFT code, r²SCAN single point with electric field gradients (4 atoms, 16,000 k-points, spin-polarised): 78 s on 16 vCPUs (Intel Xeon).", "Our DFT code, r²SCAN single point with electric field gradients on a coarser k-mesh as a check (4 atoms, 6,776 k-points, spin-polarised): 2.0 min on 4 vCPUs (Intel Xeon).", "Our DFT code, r²SCAN single point (4 atoms, 3,468 k-points, spin-polarised): 72 s on 4 vCPUs (AMD EPYC).", "Together these used 34 vCPU-minutes."]}}